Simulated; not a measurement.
{"formula": "BaAs2O6", "space_group": "C2/c", "property": "point defect", "of": {"defect": "interstitial O"}, "method": {"name": "r²SCAN supercell at one k-point, searched from several starting structures in PBEsol, relaxed in VASP, given its energies by single points in our DFT code, corrected for its size, and set against HSE06's band edges", "program": "VASP 6.6.1 for the supercells' structures, with our DFT code for their energies, our DFT code for the band edges and the permittivity, and pydefect 0.10.1 for the correction", "known_error": "This sort of defect wasn't checked systematically, but donors' levels deeper than 0.1 eV were 0.4 eV from measured ones on average, and anion vacancies' 0.6 eV; formation energies were 0.5 eV off for Schottky and Frenkel pairs, nearly all in halides, and a like calculation of neutral oxygen vacancies was 0.8 eV off. All those tests but the oxygen vacancies' had VASP's energies for the supercells, and not our DFT code's. The cells weren't relaxed again in our DFT code, which would usually change the energies only slightly. A capture's relaxation and emission peak are more sensitive to that."}, "notes": ["Charges from +2 to −2 were calculated, in a supercell of 72 atoms whose images lie 9.8 Å apart. There, at one mean-value k-point, away from Γ, VASP relaxed 16 defect structures with PBEsol, and then, with r²SCAN, the best at each charge that the defect held. A relaxation stops, often at its first step in the second functional, once it is predicted to gain under 4 meV more in the first or 8 meV in the second, and that gain is counted. One that runs out of steps may have up to 50 meV left. The size correction (after Kumagai and Oba) uses a static permittivity of 9.1 to 10.0 by axis.", "The remaining notes are on the crystal's structure and ground state.", "A real form can lie above another if it is made at high pressure or temperature. DFT can also misrank two forms, as r²SCAN puts rutile above anatase, and hcp Co above bcc.", "The gap in r²SCAN is typically 20 to 30% too narrow, by our tests."], "caution": "Some of these results are doubtful; see the notes after them.", "structure": {"cell": {"a": 7.358, "b": 17.848, "c": 4.991, "beta": 128.47}, "sites": [["Ba", "4e", 0, 0.1442, 0.25], ["As", "4e", 0, 0.5344, 0.25], ["As", "4e", 0, 0.6878, 0.25], ["O", "8f", 0.1443, 0.2678, 0.6459], ["O", "8f", 0.1776, 0.4695, 0.6059], ["O", "8f", 0.1834, 0.3844, 0.0374]], "relaxed_in": "r²SCAN", "starting_structure": "a calculated one from the Materials Project"}, "values": {"host_band_gap_eV": 5.0, "stable_charges": [2, 1, 0, -1, -2], "transition_levels": [{"charges": "+2/+1", "above_valence_band_eV": 0.51, "below_conduction_band_eV": 4.49}, {"charges": "+1/0", "above_valence_band_eV": 1.7, "below_conduction_band_eV": 3.3}, {"charges": "0/-1", "above_valence_band_eV": 2.42, "below_conduction_band_eV": 2.58}, {"charges": "-1/-2", "above_valence_band_eV": 2.49, "below_conduction_band_eV": 2.52}], "formation_energy_with_fermi_level_at_valence_band_top_eV": {"+2": 1.24, "+1": 1.75, "0": 3.45, "-1": 5.87, "-2": 8.36}, "formation_energy_with_fermi_level_in_mid_gap_eV": 3.36, "growth_for_these_energies": {"favours_the_defect": "most", "chemical_potentials_from_elements_at_0_K_eV": {"O": -1.1}, "in_equilibrium_with": ["O₂ gas at 1000 K and 1 bar"]}, "opposite_growth": {"chemical_potentials_from_elements_at_0_K_eV": {"O": -1.44}, "in_equilibrium_with": ["solid Ba₂As₂O₇ from the Materials Project", "solid As₂O₃ from the Materials Project"], "adds_to_formation_energy_eV": 0.34}, "unpaired_electrons": {"+2": 0, "+1": 1, "0": 0, "-1": 1, "-2": 0}, "capture_of_a_carrier": {"charge_before": -1, "captures": "electron", "zero_phonon_line_eV": 2.52, "relaxation_energy_eV": 1.66, "mean_phonon_energy_meV": 53, "huang_rhys_factor": 31.0, "classical_barrier_to_nonradiative_capture_eV": 0.11, "emission_peak_if_radiative_eV": 0.86, "emission_width_at_300_K_eV": 0.8}}, "ground_state": {"method": "r²SCAN", "program": "our DFT code", "energy_above_hull_meV_per_atom": 10, "magnetic_order": "none"}, "notes_on_the_results": {"notes": ["Aligned by the mean electrostatic potential, HSE06's valence-band top lies 0.79 eV below r²SCAN's, and its conduction-band bottom 0.42 eV above r²SCAN's, whose gap is 3.80 eV with the supercell's settings. Unless it is said below, a deep level stays put while those edges move, so its depth changes by that edge's shift.", "The formation energies and levels are from single points in our DFT code with r²SCAN, at the same k-point, on the structures that VASP relaxed: the perfect cell's and the defect's at charges of +2, +1, 0, −1 and −2. The elements' energies are our DFT code's too, as the chemical potentials are. The structures, the spins, the orbitals that decide which states count and the relaxation that follows a capture are VASP's. So are r²SCAN's own gap and band edges above, and the energy by which the perfect crystal traps a carrier, which therefore compares only roughly with the energies here.", "At a charge of −2, it has 2 As at 1.80 to 1.88 Å, and one O atom has moved 1.2 Å away from it. At a charge of −1, with one unpaired electron and 91% of the atoms' spin on three O, it has 2 As at 1.83 to 1.93 Å and 1 O at 2.23 Å, and one O atom has moved 1.0 Å away from it. At a charge of 0, it has 1 O at 1.46 Å, and one O atom has moved 0.7 Å away from it. At a charge of +1, with one unpaired electron and 62% of the atoms' spin on one O, it has 1 O at 1.37 Å. At a charge of +2, it has 2 O at 1.46 Å.", "From its element at 0 K, whatever else that would form, it costs 1.10 eV less.", "At a charge of −1 the defect can capture an electron from the conduction-band bottom, which frees 2.52 eV. The atoms then move, by 3.5 amu^½ Å in mass-weighted distance, and give 1.66 eV to phonons, so the emission peaks at 0.86 eV. Of that relaxation, 0.44 eV is the correction for the cell's size, mostly for the ions' polarisation beyond it. The motion and its forces are only those within the cell. By the forces that set off that motion, the phonons' mean energy is 53 meV, and so the Huang–Rhys factor is 31. That makes the band 0.70 eV wide at half its height in the cold, and 0.80 eV at 300 K. The two states' parabolas cross 0.11 eV up, which is the classical barrier to capture without light. Any error in HSE06's gap passes into these energies. Stiff modes rule the phonons' mean energy, so the Huang–Rhys factor is a lower bound. The electron is taken from its band's edge, though by this method it first traps itself in this crystal, by 0.84 eV, which would lower the zero-phonon line by as much. In our tests in GaN, this method's emission peaks were 0.15 to 0.9 eV too low.", "At a charge of +2 and 0 at least one starting structure didn't settle, or rearranged the whole cell, and is left out.", "O₂ is taken as no richer than at 1000 K and 1 bar, and all else is at 0 K. With the Fermi level less than 0.82 eV below the conduction-band bottom its energy is below zero, so it would form until it had pushed the Fermi level back.", "The level (+2/+1) lies inside r²SCAN's own valence band, and would leave the gap if it moved with that edge to HSE06's. By this method, the last hole at a charge of +2 is bound hardly more deeply, if at all, than one that traps itself in the perfect crystal, which gains 0.88 eV with its self-interaction avoided. So it may belong or pass to the host, and that charge may not be stable. The charge −1 is stable by only 0.03 eV, which is within this method's error, so it may not be stable at all. Each charge's spin was chosen at a k-point that splits degenerate levels, and in PBEsol unless another came close there, so a higher one may be the true one. Only its likeliest places were calculated, so a lower one may have been missed. Only the nearest neighbours are listed, so longer bonds may be left out. HSE06 often makes so wide a gap too narrow, by a few tenths of an eV or, in the widest, by over 2 eV, so levels may lie further from one edge or both than is given, and one just inside the true gap may be missed. The edges' error also passes into the formation energies of charged states, and of those with a shallow or localised carrier.", "The remaining notes are on the crystal's structure and ground state.", "The crystal lies 10 meV per atom above another structure of this formula, one built by analogy with a form of SrAs₂O₆, in space group P6_3/mcm."]}, "run_times": {"this_property": ["Our DFT code, r²SCAN single point, 7 runs: from 9 s (18 atoms, 36 k-points) to 60 s (73 atoms, 1 k-point) on 4 vCPUs, summing to 4.9 min.", "Our DFT code, HSE06 single point (18 atoms, 24 k-points): 38 s on 16 vCPUs (AMD EPYC).", "Our DFT code, r²SCAN single point with band energies (18 atoms, 72 k-points, bands at 4 k-points): 16 s on 4 vCPUs (AMD EPYC).", "Our DFT code, r²SCAN DFPT Γ-point phonons, permittivity and Born charges with their ground state (18 atoms, 36 k-points, further k-points of its own for the field's response): 40 s on 16 vCPUs (AMD EPYC).", "pydefect, finite-size charge corrections, 17 runs: 2 to 3 s each on 4 vCPUs, summing to 38 s.", "Its runs, timed or not, include those on the perfect crystal, and any on an element, but not those behind its hull of competing phases."]}}